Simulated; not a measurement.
{"formula": "B8P4Br6", "space_group": "P-1", "property": "electric field gradients and quadrupole couplings", "method": {"name": "r²SCAN+rVV10", "program": "dft", "known_error": "In our tests on 74 crystals, 83 quadrupole couplings of various elements lay typically 10% from the measured ones, and within 25% four times in five, though small ones can be far off."}, "notes": ["The gradients are for atoms at rest. Vzz is the tensor's principal value of largest size. A coupling is the size of eQVzz/h, for the isotope's tabulated quadrupole moment Q (Stone, IAEA, INDC(NDS)-0833, 2021). A site's number counts its element's sites in the structure's order.", "The remaining notes are on the crystal's structure and ground state.", "In a crystal of molecules, the gap in r²SCAN+rVV10 was typically 35 to 45% narrower than by G₀W₀ in our tests."], "caution": "Some of these results are doubtful; see the notes after them.", "values": {"sites": {"B1": {"Vzz_1e21_V_per_m2": -1.77, "asymmetry": 0.03, "isotope": "11B", "quadrupole_coupling_size_MHz": 1.74, "highest_NQR_line_MHz": 0.869}, "B2": {"Vzz_1e21_V_per_m2": -0.63, "asymmetry": 0.44, "isotope": "11B", "quadrupole_coupling_size_MHz": 0.614, "highest_NQR_line_MHz": 0.317}, "B3": {"Vzz_1e21_V_per_m2": 0.58, "asymmetry": 0.17, "isotope": "11B", "quadrupole_coupling_size_MHz": 0.57, "highest_NQR_line_MHz": 0.286}, "B4": {"Vzz_1e21_V_per_m2": 0.59, "asymmetry": 0.12, "isotope": "11B", "quadrupole_coupling_size_MHz": 0.579, "highest_NQR_line_MHz": 0.29}, "P1": {"Vzz_1e21_V_per_m2": -6.49, "asymmetry": 0.85}, "P2": {"Vzz_1e21_V_per_m2": -6.45, "asymmetry": 0.88}, "Br1": {"Vzz_1e21_V_per_m2": 50.7, "asymmetry": 0.04, "Vzz_axis": "towards a neighbouring B", "isotope": "79Br", "quadrupole_coupling_size_MHz": 379, "highest_NQR_line_MHz": 189}, "Br2": {"Vzz_1e21_V_per_m2": 48.9, "asymmetry": 0.0, "Vzz_axis": "towards a neighbouring B", "isotope": "79Br", "quadrupole_coupling_size_MHz": 365, "highest_NQR_line_MHz": 182}, "Br3": {"Vzz_1e21_V_per_m2": 48.8, "asymmetry": 0.03, "Vzz_axis": "towards a neighbouring B", "isotope": "79Br", "quadrupole_coupling_size_MHz": 365, "highest_NQR_line_MHz": 182}}}, "structure": {"cell": {"a": 7.101, "b": 7.141, "c": 8.511, "alpha": 96.83, "beta": 95.92, "gamma": 95.03}, "sites": [["B", "2i", 0.0379, 0.0583, 0.0887], ["B", "2i", 0.1528, 0.2421, 0.3594], ["B", "2i", 0.1676, 0.0147, 0.2634], ["B", "2i", 0.2415, 0.2021, 0.1757], ["P", "2i", 0.0023, 0.3277, 0.1711], ["P", "2i", 0.0972, 0.9208, 0.7144], ["Br", "2i", 0.2464, 0.3782, 0.5635], ["Br", "2i", 0.2879, 0.8006, 0.3242], ["Br", "2i", 0.471, 0.2819, 0.0922]], "relaxed_in": "r²SCAN+rVV10", "starting_structure": "a calculated one from the Open Quantum Materials Database"}, "ground_state": {"method": "r²SCAN+rVV10", "program": "dft", "energy_above_hull_meV_per_atom": 294, "magnetic_order": "none"}, "notes_on_the_results": {"notes": ["By Löwdin's projections, Br1's p orbital along the axis of Vzz holds 1.38 electrons, and the two across it 1.89 each on average; Br2's p orbital along the axis of Vzz holds 1.38 electrons, and the two across it 1.89 each on average; Br3's p orbital along the axis of Vzz holds 1.39 electrons, and the two across it 1.89 each on average. These counts move charge from anions to cations, so they compare only between sites with like neighbours, and to about 0.03 electron. In our tests such counts followed large changes of a gradient, but not always those of about 10%.", "Where the asymmetry is near 1, Vzz's sign and axis say little."]}, "run_times": {"this_property": ["r²SCAN+rVV10 single point with electric field gradients (18 atoms, 112 k-points): 17 s on 16 vCPUs (Intel Xeon).", "r²SCAN+rVV10 single point (18 atoms, 112 k-points): 24 s on 16 vCPUs (Intel Xeon).", "Together these used 11 vCPU-minutes."]}}